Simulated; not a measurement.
{"formula": "LaNi4As3", "space_group": "P4/mmm", "property": "orbital make-up of the electronic states", "method": {"name": "r²SCAN, with Löwdin's projections of the states", "program": "our DFT code", "known_error": "In our tests on 61 crystals, our DFT code and VASP agreed within 0.05 eV on a centre and 1 point on a share nine times in ten, but another choice of orbitals often changes a share by 10 to 60% of itself, and typically moves a centre by 0.1 eV, or by 0.3 for an early metal's d and 0.7 for a metal's p."}, "notes": ["Our DFT code projects the states on free atoms' orbitals, made orthogonal by Löwdin's method, and our own script averages over energy, so counts and shares are approximate.", "A shell's centre is the mean energy of the middle 80% of its filled states, over all its element's atoms, and its marks are the means around their 10% and 90% points. Its count includes its share of the bonds, so a formally empty shell has one too.", "Energies are from the Fermi level, and states are counted down to −12 eV, or −17 for La 5d, As 4s and As 4p. A shell may have gaps between its marks, so its centre is a mean and needn't be a level. Weight in a distant band can pull a mark far out, and the centre too.", "Densities of states are of both spins, and are converged to about 5%, except beside narrow peaks and in dips. Those at the Fermi level are averaged over about 0.1 eV, so beside a steep edge they take in its tail.", "The rest of the states lies in shells that aren't named, such as most elements' outer s, or in no orbital, as between the atoms. Most metals' empty p shells aren't projected on, so their neighbours' counts and shares take in part of that weight.", "The d shell of La is wide enough to take in part of the neighbours' states, so its weight in the filled states and at the Fermi level can be too high.", "The f shell of La is empty in the free atom, so its count is mixed in from other states, and its weight in the filled states and at the Fermi level depends much on the projection."], "structure": {"cell": {"a": 3.991, "c": 8.007}, "sites": [["La", "1a", 0, 0, 0], ["Ni", "4i", 0, 0.5, 0.3388], ["As", "1b", 0, 0, 0.5], ["As", "2h", 0.5, 0.5, 0.1866]], "relaxed_in": "r²SCAN", "starting_structure": "a calculated one from the Alexandria database"}, "values": {"filled_shells": {"La 5d": {"electrons_per_atom": 2.2, "centre_eV": null, "lower_mark_eV": null, "upper_mark_eV": -0.3}, "La 4f": {"electrons_per_atom": 0.2, "centre_eV": -1.99, "lower_mark_eV": -5.3, "upper_mark_eV": -0.2}, "Ni 3d": {"electrons_per_atom": 8.9, "centre_eV": -2.04, "lower_mark_eV": -3.9, "upper_mark_eV": -0.7}, "As 4s": {"electrons_per_atom": 1.6, "centre_eV": -12.07, "lower_mark_eV": -13.1, "upper_mark_eV": -8.1}, "As 4p": {"electrons_per_atom": 3.8, "centre_eV": -4.45, "lower_mark_eV": -6.3, "upper_mark_eV": -1.5}}, "states_at_the_fermi_level_per_eV_per_atom": 0.77, "mean_states_per_eV_per_atom_in_ranges_from_the_fermi_level": {"−1.5 to 0 eV": 1.07, "−0.3 to 0 eV": 0.88, "0 to 0.3 eV": 0.66, "0 to 1.5 eV": 0.46}, "shares_at_the_fermi_level_percent": {"Ni 3d": 57, "As 4p": 23, "La 5d": 11, "La 4f": 2, "As 4s": 2, "the rest": 5}, "states_at_the_fermi_level_per_eV_per_atom_of_its_element": {"La 5d": 0.67, "La 4f": 0.12, "Ni 3d": 0.88, "As 4s": 0.039, "As 4p": 0.48}}, "ground_state": {"method": "r²SCAN", "program": "our DFT code", "energy_above_hull_meV_per_atom": 81, "magnetic_order": "none"}, "notes_on_the_results": {"notes": ["Part of La 5d lies far down, among the s bands, which pull its lower mark down to −9.6 eV, and can pull its centre too, which comes out at −3.07 eV, so neither is given as a value.", "Within 1.5 eV of the Fermi level the density of states, per eV and atom and averaged over about 0.1 eV, is highest (2.59) at the lower end of that range. Within 1.5 eV of the Fermi level it is lowest (0.33) at +1.20 eV."]}, "run_times": {"this_property": ["Our DFT code, r²SCAN single point with density of states (8 atoms, 405 k-points, 2,312-point k-mesh for the density of states): 24 s on 16 vCPUs (Intel Xeon)."]}}